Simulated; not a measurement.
{"formula": "KHgCoCl5", "space_group": "C2/c", "property": "relaxed structure and formation energy", "method": {"name": "r²SCAN+U+rVV10 (U = 2.3 eV on Co)", "program": "dft", "known_error": "On oxides and halides with a U in our tests, it missed measured formation enthalpies by 0.03 eV per atom and volumes by 2% on average. Its competing phases and elements may have used any of our builds. Put on one zero, their energies agreed within 0.13 meV per atom in nine of ten, but about one magnetic run in fifty ended in another state."}, "notes": ["A learned potential took the relaxation's first steps, and DFT finished it. No distortion of lower symmetry was looked for, except any that an order of spins or orbitals brings, so the crystal may be unstable against one.", "The values with spin–orbit coupling rest on a further run, with no atom moved and the spins started along c. All the others leave it out.", "The hull is built from a list of measured and predicted phases of these elements, in the same method. Most of those were relaxed by a learned potential and then loosely by DFT, which in a few left the potential's cell as it was.", "The energies of the metals with a U, and of O₂, F₂ and Cl₂, each have a shift that is fitted to measured formation enthalpies.", "A label such as Cl1 counts that element's sites, in the structure's order.", "The formation energy is relative to bcc K, solid Hg, Co's fitted energy and Cl₂'s fitted energy.", "Our list of phases has no other structure of this formula, so none was compared.", "Its gap is called direct or indirect in the zone of the magnetic cell, which is twice as large as the crystal's primitive cell and folds its bands.", "In our tests on five chlorides and bromides, the gap in r²SCAN with a U was up to 1.5 eV too narrow.", "r²SCAN+U+rVV10 can choose the wrong magnetic order, or give one to a crystal that really has none."], "caution": "Some of these results are doubtful; see the notes after them.", "structure": {"cell": {"a": 8.693, "b": 11.793, "c": 8.97, "beta": 111.66}, "sites": [["K", "4e", 0, 0.3564, 0.25], ["Hg", "4a", 0, 0, 0], ["Co", "4e", 0, 0.6832, 0.25], ["Cl", "4e", 0, 0.0917, 0.25], ["Cl", "8f", 0.1291, 0.2091, 0.622], ["Cl", "8f", 0.1746, 0.4276, 0.9502]], "relaxed_in": "r²SCAN+U+rVV10 (U = 2.3 eV on Co)", "before_relaxation": {"source": "a calculated one from the Alexandria database", "space_group": "C2/c", "cell": {"a": 8.957, "b": 11.947, "c": 9.316, "beta": 112}, "sites": [["K", "4e", 0, 0.3531, 0.25], ["Hg", "4a", 0, 0, 0], ["Co", "4e", 0, 0.685, 0.25], ["Cl", "4e", 0, 0.0875, 0.25], ["Cl", "8f", 0.1216, 0.2089, 0.6251], ["Cl", "8f", 0.1709, 0.4256, 0.9345]]}}, "values": {"formation_energy_eV_per_atom": -1.226, "energy_above_hull_meV_per_atom": 41, "band_gap_eV": 2.38, "gap_is_direct": false, "least_direct_gap_eV": 2.6, "density_g_per_cm3": 3.7, "volume_Å3_per_atom": 26.71, "magnetic_order": "antiferromagnetic", "kind_of_order_is_decided_in_this_method": true, "net_moment_μB_per_formula_unit": 0.0, "formation_energy_with_spin_orbit_eV_per_atom": -1.221, "band_gap_with_spin_orbit_eV": 2.36, "dimensions_of_bonding": 3, "is_polar": false, "nearest_neighbours_Å": {"Co–Cl": 2.27, "Hg–Cl": 2.49, "K–Cl": 3.09}, "neighbours": {"K": "9 Cl (5 at 3.09 to 3.16 and 4 at 3.56 to 3.64 Å)", "Hg": "6 Cl (2 at 2.49, 2 at 2.76 and 2 at 2.83 Å)", "Co": "4 Cl (2 at 2.27 and 2 at 2.29 Å) [CoCl₄ tetrahedron, angles 103 to 114°]", "Cl1": "2 Hg at 2.49 Å (128° apart) and 1 K at 3.12 Å", "Cl2": "1 Co at 2.27 Å, 1 Hg at 2.76 Å (Co–Cl–Hg 120°) and 2 K at 3.09 and 3.56 Å", "Cl3": "1 Co at 2.29 Å, 1 Hg at 2.83 Å and 2 K at 3.16 and 3.64 Å"}, "shortest_distances_of_other_pairs_Å": {"K–Co": 3.85}, "lowest_mixture_of_other_formulas": [{"formula": "KHgCl3", "space_group": "Pnma", "share_of_atoms": 0.625, "formation_energy_eV_per_atom": -1.391, "structure_is_by_analogy": true}, {"formula": "CoCl2", "space_group": "R-3m", "share_of_atoms": 0.375, "formation_energy_eV_per_atom": -1.06, "structure_is_from": "the Materials Project"}], "energy_above_that_mixture_meV_per_atom": 41}, "notes_on_the_results": {"notes": ["The lowest orders that were compared lie within 1 meV per magnetic atom of each other, so in this method the crystal would order only below about 10 K, if at all, unless other pairs of spins couple more strongly.", "Through its 6 Cl, Hg shares corners with 2 Hg (Hg–Cl–Hg 128°) and 4 Co. Through its 4 Cl, Co shares corners with 4 Hg. That count leaves out K.", "Occupations of the d shells' natural orbitals, out of 1 for each spin, with U = 2.3 eV on Co: Co, majority 1.00 × 3, 0.99 × 2 and minority 0.99 × 2, 0.12, 0.11, 0.10.", "The electrons with a U may settle in several states, and this is the lowest that a search found in this cell."]}, "run_times": {"relaxation_and_ground_state": ["The learned potential PET-OMat, first guess at the structure, which DFT may not use (16 atoms): 7 s on 4 vCPUs (Intel Xeon).", "r²SCAN+U+rVV10 single point, 17 runs (spin-polarised): from 9 s (32 atoms, 8 k-points, light settings) to 51 s (32 atoms, 48 k-points) on 16 vCPUs, summing to 6.2 min.", "r²SCAN+U+rVV10 single point, 6 runs (16 atoms, 24 k-points): from 22 s (light settings) to 38 s (spin-polarised) on 4 vCPUs (Intel Xeon), summing to 3.0 min.", "r²SCAN+U+rVV10 search for the lowest filling of the orbitals, 2 runs (spin-polarised, light settings): 1.9 min (32 atoms, 4 k-points) and 3.3 min (16 atoms, 9 k-points) on 4 vCPUs (Intel Xeon).", "r²SCAN+U+rVV10 relaxation (16 atoms, 3×3×3 k-mesh, spin-polarised, 8 steps): 30 s on 16 vCPUs (Intel Xeon).", "r²SCAN+U+rVV10 single point with band energies, 3 runs (32 atoms, spin-polarised): from 36 s (8 k-points, bands at 13 k-points) to 2.1 min (48 k-points, bands at 55 k-points) on 16 vCPUs, summing to 3.4 min.", "r²SCAN+U+rVV10+SOC single point with band energies (32 atoms, 8 k-points, bands at 13 k-points): 1.9 min on 16 vCPUs (Intel Xeon).", "Together these used 3.8 vCPU-hours."]}}